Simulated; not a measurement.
{"material": "amorphous Sn₀.₈Zr₀.₂O₂ on monolayer MoSe₂", "family": "amorphous insulators on monolayer channels", "design": {"channel": "MoSe2", "host": "Sn", "guest": "Zr", "share": 0.2, "nitrogen": 0}, "what": "one periodic stack of amorphous Sn₀.₈Zr₀.₂O₂ and monolayer MoSe₂, with two interfaces", "formula": "Mo12Sn36Zr9H8O94Se24", "method": "A stack is periodic, with one perfect trigonal prismatic sheet of 12 formula units between the two faces of a film of the insulator. The film was melted and quenched alone by the learned potential PET-MAD, with every mass set to 25 u, and four hydrogens on each face, which extra anions balance (two H₂O in an oxide). Restraints kept it within 21 Å, the anions apart, and each hydrogen on an anion near its face. That potential, with D3's dispersion, laid the sheet on the film and set the stack's height. Then r²SCAN+rVV10 relaxed its atoms for up to about eight steps at Γ, and r²SCAN at one other k-point lined up the sheet and the film's middle by the potentials at their atoms. The insulator's edges are medians over 6 cells of the glass alone, which PET-MAD quenched and r²SCAN relaxed. They are from PBE0 with 1/ε∞ of exact exchange, in one snapshot of PET-MAD's zero-point and 300 K vibrations. The sheet is cut from the 2H crystal, as r²SCAN+rVV10 relaxes that. Its edges are the free sheet's in HSE06, each moved as spin–orbit coupling moves r²SCAN's. The code is our DFT code, but for the crystal, the spin–orbit shifts and the glass's ε∞, which are VASP's.", "check_against_measurements": {"summary": "This method failed its check, against 20 barriers for holes by photoemission on MoS₂ and WS₂ of one or more layers. A change of insulator was 1.31 eV off (root mean square), where 0.5 was allowed and predicting no change gives 1.28. The values were 1.0 eV off, and the worst, one each of TiO₂ and ZnO, 2.5 eV. Three changes of channel on silica were 0.95 eV off, against 0.57. Six conduction edges by internal photoemission were from 0.4 eV too low to 1.4 eV too high. These figures are from before hydrogen was tethered to the anions in the melt. The channel's gap, which the barrier for electrons subtracts, is unchecked, as are the density, the permittivity and the bonds.", "properties": {}}, "caveats": ["The barriers rest on the dipoles of the film's faces, which the potential and the assumed amount of hydrogen set, and the standard errors leave that out. The potential feels no long-range field, and nothing keeps a film unpolarised. So a stack's barriers are for the film's middle, between faces whose own can differ by 2 eV. An insulator that is grown on a sheet may meet it quite differently, and its screening of the sheet's gap isn't included.", "A stack has a gap if r²SCAN gives it over 0.3 eV at its one k-point. The others are averaged in, and the mean is unsound if they are the majority.", "By our own rule, a cell is partly crystallised if its cations' strongest Bragg peak is over half a perfect crystal's. Glassy ones have 0.15 to 0.4 of it, and some lie between.", "The hybrid's gaps of these glasses can miss those of real films by about 2 eV either way. Silica's is 9.9 eV against a measured 8.9 (Afanas'ev and Stesmans, 2000).", "The quick quench leaves defects in some films, such as molecules of water, or silicon with under four anions."], "this_stack": {"electron_barrier_ev": -1.062, "hole_barrier_ev": 2.756, "r2scan_gap_at_one_k_point_ev": 1.091}, "mean_of_all_stacks": {"electron_barrier_ev": -1.094, "hole_barrier_ev": 2.785, "percent_with_a_gap": 93.75}, "partly_crystallised": false, "strongest_bragg_peak_of_the_cations": 0.213, "closest_pair_across_without_hydrogen": {"atoms": "Se–O", "angstrom": 3.05}, "hydrogens_on_no_anion": 0, "quench_ps": 15.3, "structure_from_learned_potential": {"lattice_angstrom": [[11.46, 0.0, 0.0], [-5.73, 9.924, 0.0], [0.0, 0.0, 26.326]], "sites_fractional": [["Mo", 0.1743, 0.6696, 0.0592], ["Se", 0.845, 0.3397, 0.9996], ["Se", 0.8443, 0.3375, 0.1212], ["Mo", 0.3411, 0.0027, 0.0587], ["Se", 0.0078, 0.6697, 0.9959], ["Se", 0.0089, 0.6713, 0.1227], ["Mo", 0.1744, 0.1691, 0.0586], ["Se", 0.8407, 0.8354, 0.9957], ["Se", 0.8412, 0.8368, 0.1215], ["Mo", 0.3412, 0.5031, 0.0591], ["Se", 0.0086, 0.1698, 0.9956], ["Se", 0.0082, 0.1678, 0.1217], ["Mo", 0.5086, 0.8369, 0.0589], ["Se", 0.1757, 0.5038, 0.996], ["Se", 0.1763, 0.504, 0.1224], ["Mo", 0.5072, 0.3366, 0.0594], ["Se", 0.1748, 0.0026, 0.9956], ["Se", 0.1746, 0.0029, 0.1215], ["Mo", 0.6746, 0.6701, 0.0593], ["Se", 0.3415, 0.3366, 0.9959], ["Se", 0.3401, 0.3359, 0.122], ["Mo", 0.8417, 0.0027, 0.0584], ["Se", 0.5083, 0.6701, 0.996], ["Se", 0.5078, 0.6701, 0.122], ["Mo", 0.675, 0.1689, 0.0595], ["Se", 0.3413, 0.836, 0.9959], ["Se", 0.3415, 0.8365, 0.1217], ["Mo", 0.8425, 0.5064, 0.06], ["Se", 0.5091, 0.1701, 0.9962], ["Se", 0.5083, 0.1706, 0.1212], ["Mo", 0.0078, 0.8361, 0.0588], ["Se", 0.6737, 0.5029, 0.9975], ["Se", 0.6737, 0.5032, 0.1226], ["Mo", 0.0123, 0.3367, 0.0596], ["Se", 0.6747, 0.0036, 0.9957], ["Se", 0.6759, 0.003, 0.122], ["Zr", 0.5651, 0.3607, 0.3701], ["O", 0.5738, 0.4304, 0.4398], ["Sn", 0.3302, 0.1496, 0.8398], ["O", 0.9397, 0.3648, 0.3225], ["O", 0.5204, 0.3146, 0.2318], ["Sn", 0.3102, 0.4637, 0.4867], ["O", 0.4644, 0.2667, 0.5895], ["O", 0.2908, 0.9698, 0.8647], ["Sn", 0.6102, 0.8401, 0.8295], ["Sn", 0.005, 0.0747, 0.2736], ["Zr", 0.671, 0.6483, 0.4335], ["Sn", 0.7708, 0.2289, 0.3651], ["Sn", 0.8687, 0.698, 0.6417], ["O", 0.4055, 0.0355, 0.6786], ["O", 0.8839, 0.8745, 0.6515], ["O", 0.2321, 0.5243, 0.4322], ["O", 0.5037, 0.7452, 0.5816], ["O", 0.6244, 0.3221, 0.6819], ["Sn", 0.0021, 0.5725, 0.5696], ["O", 0.3169, 0.2952, 0.4766], ["Sn", 0.6694, 0.3831, 0.6031], ["O", 0.1485, 0.3743, 0.7301], ["O", 0.0729, 0.7655, 0.6699], ["O", 0.0536, 0.1572, 0.3431], ["O", 0.5784, 0.1903, 0.3946], ["Sn", 0.4214, 0.563, 0.3127], ["O", 0.8123, 0.2667, 0.7021], ["O", 0.8642, 0.513, 0.6252], ["O", 0.0127, 0.0212, 0.4526], ["O", 0.2457, 0.5628, 0.3216], ["O", 0.7287, 0.018, 0.8606], ["O", 0.9623, 0.7329, 0.5685], ["O", 0.9464, 0.1392, 0.7848], ["O", 0.3533, 0.3067, 0.6894], ["O", 0.332, 0.3915, 0.7961], ["O", 0.1149, 0.0649, 0.7413], ["O", 0.1543, 0.1435, 0.8426], ["O", 0.46, 0.901, 0.36], ["O", 0.3505, 0.8036, 0.4585], ["O", 0.9352, 0.6555, 0.3222], ["Sn", 0.9484, 0.8403, 0.5069], ["Sn", 0.9704, 0.9711, 0.7948], ["Sn", 0.5926, 0.6512, 0.5554], ["O", 0.0931, 0.322, 0.4901], ["O", 0.6791, 0.2137, 0.5978], ["O", 0.2241, 0.8509, 0.3722], ["Sn", 0.3518, 0.2686, 0.2686], ["O", 0.4107, 0.161, 0.7733], ["O", 0.0272, 0.3481, 0.8451], ["O", 0.1805, 0.2446, 0.5857], ["O", 0.9841, 0.5092, 0.7331], ["O", 0.0446, 0.5224, 0.2405], ["O", 0.7733, 0.3157, 0.2299], ["Zr", 0.8, 0.7366, 0.3071], ["Sn", 0.7746, 0.4143, 0.7343], ["O", 0.0666, 0.6343, 0.4972], ["O", 0.6118, 0.9732, 0.687], ["O", 0.6031, 0.715, 0.2897], ["O", 0.7318, 0.8239, 0.3934], ["O", 0.7462, 0.7553, 0.5077], ["Sn", 0.2978, 0.1208, 0.7129], ["O", 0.5784, 0.5823, 0.7245], ["O", 0.4268, 0.3924, 0.3318], ["Sn", 0.2441, 0.8245, 0.5104], ["O", 0.1289, 0.6733, 0.8222], ["Sn", 0.2183, 0.0998, 0.4558], ["O", 0.7722, 0.5769, 0.2517], ["O", 0.9213, 0.909, 0.8665], ["O", 0.2982, 0.1332, 0.3878], ["O", 0.3865, 0.6709, 0.7433], ["O", 0.9546, 0.7809, 0.7832], ["Zr", 0.0284, 0.4553, 0.4583], ["O", 0.667, 0.0979, 0.3071], ["Sn", 0.9194, 0.0075, 0.3863], ["O", 0.8593, 0.3411, 0.4249], ["O", 0.8172, 0.9424, 0.307], ["Zr", 0.2954, 0.7059, 0.3916], ["Sn", 0.0248, 0.7452, 0.389], ["Sn", 0.3953, 0.0337, 0.3714], ["O", 0.682, 0.4238, 0.5289], ["O", 0.4985, 0.0248, 0.2193], ["O", 0.3935, 0.1193, 0.4821], ["Sn", 0.8832, 0.4876, 0.2814], ["Sn", 0.0655, 0.3282, 0.5668], ["Sn", 0.589, 0.1902, 0.2619], ["O", 0.7626, 0.2685, 0.89], ["O", 0.2003, 0.7159, 0.5792], ["O", 0.9691, 0.208, 0.6312], ["O", 0.4319, 0.7738, 0.8698], ["Sn", 0.36, 0.3508, 0.6162], ["O", 0.4902, 0.2827, 0.8766], ["Sn", 0.3173, 0.6374, 0.6095], ["O", 0.7713, 0.0593, 0.3896], ["O", 0.4348, 0.1585, 0.3096], ["Sn", 0.0063, 0.3608, 0.6859], ["O", 0.4727, 0.6901, 0.3731], ["O", 0.6225, 0.6743, 0.8332], ["Zr", 0.0215, 0.0494, 0.6248], ["O", 0.9362, 0.8784, 0.2459], ["O", 0.7088, 0.3592, 0.3224], ["Sn", 0.6264, 0.1408, 0.6654], ["O", 0.1911, 0.041, 0.6455], ["O", 0.2977, 0.4195, 0.2576], ["Sn", 0.4946, 0.3077, 0.5067], ["O", 0.5064, 0.6144, 0.4773], ["O", 0.7949, 0.5431, 0.8954], ["O", 0.0953, 0.4817, 0.6254], ["O", 0.2412, 0.5157, 0.5481], ["O", 0.6824, 0.578, 0.361], ["Zr", 0.629, 0.8902, 0.3432], ["Zr", 0.681, 0.3788, 0.8562], ["Sn", 0.4367, 0.8544, 0.7207], ["O", 0.9438, 0.3939, 0.5374], ["O", 0.1855, 0.1106, 0.2484], ["Sn", 0.8372, 0.1977, 0.8313], ["O", 0.7742, 0.8689, 0.7704], ["Zr", 0.3871, 0.501, 0.7306], ["Sn", 0.247, 0.8947, 0.6311], ["O", 0.0819, 0.6083, 0.4008], ["O", 0.6765, 0.5864, 0.6099], ["O", 0.9959, 0.9899, 0.5554], ["O", 0.442, 0.4564, 0.5497], ["O", 0.1333, 0.8928, 0.4727], ["Sn", 0.0606, 0.7097, 0.7469], ["O", 0.5111, 0.9274, 0.7898], ["O", 0.7102, 0.4888, 0.7921], ["Sn", 0.105, 0.4085, 0.2772], ["Sn", 0.327, 0.8378, 0.8309], ["O", 0.3272, 0.7782, 0.6578], ["O", 0.0021, 0.2303, 0.2414], ["O", 0.3024, 0.9665, 0.5626], ["O", 0.9667, 0.8694, 0.3559], ["O", 0.8284, 0.6151, 0.7121], ["O", 0.355, 0.51, 0.6486], ["O", 0.2616, 0.8473, 0.755], ["Sn", 0.7311, 0.673, 0.7717], ["Sn", 0.136, 0.293, 0.8022], ["O", 0.744, 0.2893, 0.7973], ["O", 0.8807, 0.7088, 0.4437], ["H", 0.6861, 0.5092, 0.2374], ["H", 0.4094, 0.0066, 0.2105], ["H", 0.8296, 0.2741, 0.2288], ["H", 0.0068, 0.8694, 0.2297], ["H", 0.8232, 0.636, 0.8881], ["H", 0.9904, 0.978, 0.8873], ["H", 0.8102, 0.2893, 0.922], ["H", 0.1064, 0.5824, 0.8319]]}, "structure_after_r2scan": {"lattice_angstrom": [[11.46, 0.0, 0.0], [-5.73, 9.924, 0.0], [0.0, 0.0, 26.326]], "sites_fractional": [["Mo", 0.1851, 0.6279, 0.0611], ["Se", 0.8563, 0.2955, 0.0007], ["Se", 0.8557, 0.295, 0.123], ["Mo", 0.3529, 0.9619, 0.0607], ["Se", 0.0193, 0.6282, 0.9973], ["Se", 0.019, 0.6297, 0.1243], ["Mo", 0.1855, 0.1274, 0.0608], ["Se", 0.8524, 0.7951, 0.9971], ["Se", 0.8517, 0.7941, 0.123], ["Mo", 0.353, 0.4628, 0.0608], ["Se", 0.02, 0.1279, 0.9973], ["Se", 0.0193, 0.1262, 0.1242], ["Mo", 0.5197, 0.7952, 0.0607], ["Se", 0.1871, 0.4626, 0.9976], ["Se", 0.1874, 0.4626, 0.1247], ["Mo", 0.5188, 0.295, 0.0606], ["Se", 0.1866, 0.9618, 0.9972], ["Se", 0.1858, 0.9611, 0.1239], ["Mo", 0.6852, 0.6276, 0.06], ["Se", 0.3519, 0.2951, 0.9976], ["Se", 0.3519, 0.295, 0.1238], ["Mo", 0.8521, 0.9618, 0.0604], ["Se", 0.5189, 0.6287, 0.997], ["Se", 0.5202, 0.6287, 0.1239], ["Mo", 0.6854, 0.1266, 0.0609], ["Se", 0.3519, 0.7946, 0.9977], ["Se", 0.3527, 0.7949, 0.1239], ["Mo", 0.8532, 0.4636, 0.0612], ["Se", 0.5195, 0.1281, 0.9972], ["Se", 0.5204, 0.1305, 0.123], ["Mo", 0.0196, 0.795, 0.0603], ["Se", 0.6847, 0.4593, 0.9978], ["Se", 0.6851, 0.4619, 0.1237], ["Mo", 0.0238, 0.295, 0.0614], ["Se", 0.6852, 0.9613, 0.9971], ["Se", 0.686, 0.9612, 0.1242], ["Zr", 0.564, 0.3701, 0.3687], ["O", 0.571, 0.4381, 0.4395], ["Sn", 0.3345, 0.1692, 0.8393], ["O", 0.9354, 0.3697, 0.322], ["O", 0.5121, 0.3116, 0.2301], ["Sn", 0.3073, 0.473, 0.4867], ["O", 0.4627, 0.2779, 0.5891], ["O", 0.2952, 0.9891, 0.8628], ["Sn", 0.6109, 0.8581, 0.829], ["Sn", 0.9991, 0.0781, 0.2735], ["Zr", 0.6699, 0.6565, 0.4333], ["Sn", 0.7668, 0.2364, 0.3646], ["Sn", 0.8671, 0.7083, 0.6411], ["O", 0.4046, 0.0469, 0.6787], ["O", 0.8812, 0.8838, 0.6507], ["O", 0.229, 0.5317, 0.4318], ["O", 0.4982, 0.7538, 0.5809], ["O", 0.6232, 0.3351, 0.682], ["Sn", 0.9966, 0.5829, 0.5677], ["O", 0.3136, 0.3039, 0.4772], ["Sn", 0.667, 0.3946, 0.6031], ["O", 0.1461, 0.3861, 0.73], ["O", 0.0721, 0.7774, 0.6694], ["O", 0.0463, 0.1587, 0.3435], ["O", 0.5756, 0.1991, 0.3952], ["Sn", 0.4155, 0.5683, 0.3112], ["O", 0.8098, 0.2785, 0.703], ["O", 0.8628, 0.5236, 0.6245], ["O", 0.0081, 0.0259, 0.4525], ["O", 0.2396, 0.5658, 0.3212], ["O", 0.7268, 0.0362, 0.8607], ["O", 0.9591, 0.7434, 0.5679], ["O", 0.9452, 0.156, 0.7858], ["O", 0.35, 0.3169, 0.6891], ["O", 0.3305, 0.408, 0.7963], ["O", 0.1025, 0.0689, 0.7342], ["O", 0.154, 0.1549, 0.8368], ["O", 0.4541, 0.9088, 0.3605], ["O", 0.3475, 0.8098, 0.4581], ["O", 0.9303, 0.6604, 0.3198], ["Sn", 0.9461, 0.8527, 0.5071], ["Sn", 0.9709, 0.9874, 0.7929], ["Sn", 0.589, 0.6619, 0.5548], ["O", 0.0907, 0.3304, 0.4907], ["O", 0.6811, 0.2274, 0.5983], ["O", 0.2185, 0.8587, 0.3742], ["Sn", 0.3478, 0.2743, 0.2675], ["O", 0.4053, 0.1738, 0.7716], ["O", 0.0284, 0.3664, 0.8458], ["O", 0.1784, 0.2569, 0.5866], ["O", 0.983, 0.5228, 0.7326], ["O", 0.0388, 0.5248, 0.2395], ["O", 0.7618, 0.3203, 0.2288], ["Zr", 0.7938, 0.7406, 0.3041], ["Sn", 0.7729, 0.4286, 0.7347], ["O", 0.0658, 0.644, 0.496], ["O", 0.6098, 0.9852, 0.6854], ["O", 0.598, 0.7185, 0.2894], ["O", 0.7233, 0.8318, 0.3947], ["O", 0.7437, 0.763, 0.5078], ["Sn", 0.2918, 0.1298, 0.7116], ["O", 0.5783, 0.5944, 0.7231], ["O", 0.4251, 0.401, 0.3308], ["Sn", 0.2456, 0.8331, 0.511], ["O", 0.1304, 0.6908, 0.8211], ["Sn", 0.2153, 0.1082, 0.4573], ["O", 0.7662, 0.5809, 0.2507], ["O", 0.9152, 0.9194, 0.8636], ["O", 0.2893, 0.1363, 0.3888], ["O", 0.3884, 0.6859, 0.7425], ["O", 0.9549, 0.7963, 0.7818], ["Zr", 0.026, 0.4634, 0.4576], ["O", 0.6622, 0.1044, 0.3075], ["Sn", 0.9119, 0.0104, 0.3864], ["O", 0.8576, 0.3466, 0.4248], ["O", 0.8098, 0.9451, 0.3057], ["Zr", 0.2914, 0.7139, 0.3908], ["Sn", 0.0175, 0.7481, 0.3864], ["Sn", 0.3921, 0.043, 0.372], ["O", 0.6815, 0.4339, 0.5288], ["O", 0.4761, 0.0055, 0.2315], ["O", 0.3924, 0.1296, 0.4828], ["Sn", 0.8769, 0.4903, 0.2796], ["Sn", 0.0624, 0.3387, 0.5672], ["Sn", 0.5788, 0.1882, 0.2609], ["O", 0.7686, 0.2949, 0.8907], ["O", 0.1926, 0.7228, 0.5796], ["O", 0.9659, 0.218, 0.6318], ["O", 0.4313, 0.789, 0.8677], ["Sn", 0.3585, 0.3619, 0.616], ["O", 0.4936, 0.3044, 0.875], ["Sn", 0.3123, 0.6461, 0.6097], ["O", 0.7675, 0.0665, 0.3885], ["O", 0.4346, 0.1723, 0.312], ["Sn", 0.0032, 0.372, 0.6863], ["O", 0.4662, 0.6976, 0.371], ["O", 0.616, 0.6889, 0.8303], ["Zr", 0.0195, 0.0604, 0.626], ["O", 0.9333, 0.8837, 0.2456], ["O", 0.7076, 0.3672, 0.3228], ["Sn", 0.6247, 0.1539, 0.6655], ["O", 0.1922, 0.0513, 0.6425], ["O", 0.2936, 0.4243, 0.2568], ["Sn", 0.494, 0.3185, 0.506], ["O", 0.5041, 0.6234, 0.4767], ["O", 0.797, 0.5794, 0.8922], ["O", 0.0931, 0.4902, 0.6256], ["O", 0.2385, 0.526, 0.5479], ["O", 0.6813, 0.5866, 0.3611], ["Zr", 0.6237, 0.8973, 0.3427], ["Zr", 0.6875, 0.4068, 0.8588], ["Sn", 0.4356, 0.8687, 0.7198], ["O", 0.9419, 0.4041, 0.5369], ["O", 0.181, 0.1127, 0.252], ["Sn", 0.8371, 0.2172, 0.8328], ["O", 0.7747, 0.8848, 0.7686], ["Zr", 0.3876, 0.5148, 0.7304], ["Sn", 0.247, 0.9051, 0.6306], ["O", 0.0772, 0.6134, 0.399], ["O", 0.6743, 0.5972, 0.6091], ["O", 0.9936, 0.002, 0.5561], ["O", 0.4398, 0.467, 0.5497], ["O", 0.1348, 0.9077, 0.4789], ["Sn", 0.06, 0.7235, 0.7464], ["O", 0.5121, 0.9451, 0.7882], ["O", 0.71, 0.5054, 0.7917], ["Sn", 0.0993, 0.4124, 0.2764], ["Sn", 0.328, 0.8551, 0.8299], ["O", 0.3251, 0.7879, 0.6575], ["O", 0.9989, 0.234, 0.2413], ["O", 0.3232, 0.9744, 0.5637], ["O", 0.9559, 0.8711, 0.3552], ["O", 0.8264, 0.6272, 0.7112], ["O", 0.3537, 0.5213, 0.6484], ["O", 0.261, 0.8617, 0.7534], ["Sn", 0.73, 0.6886, 0.7707], ["Sn", 0.1346, 0.3106, 0.8028], ["O", 0.7466, 0.3111, 0.7987], ["O", 0.8806, 0.72, 0.4435], ["H", 0.6853, 0.5187, 0.232], ["H", 0.404, 0.9938, 0.2094], ["H", 0.8187, 0.2813, 0.222], ["H", 0.0023, 0.8748, 0.2279], ["H", 0.8371, 0.6752, 0.8866], ["H", 0.9702, 0.9894, 0.8875], ["H", 0.8014, 0.2989, 0.9251], ["H", 0.1042, 0.601, 0.8334]]}, "definitions": "The barrier for holes is the channel's valence edge less the insulator's, and that for electrons is the insulator's conduction edge less the channel's. By our own rule, the glass's valence edge passes over one filled level for every 20 anions, which in oxides usually puts it 0.2 to 0.7 eV under the highest, and with nitrogen can put it further. Its conduction edge passes over up to as many empty levels that are spread over fewer than ten atoms.", "run_times": ["r²SCAN and HSE06 on the channel in our DFT code, 2 runs (3 to 12 atoms): 10 to 58 s each on 16 vCPUs (AMD EPYC).", "melt, quench and vibrations of the glass with PET-MAD, 6 runs (105 atoms): 1,659 to 2,196 s each on 4 vCPUs (AMD EPYC).", "r²SCAN relaxation of the glass in our DFT code, 6 runs (105 atoms): 96 to 334 s each on 16 vCPUs (AMD EPYC, Intel Xeon).", "levels of the glass in our DFT code, once with HSE06 and twice with dielectric-dependent PBE0, 6 runs (105 atoms): 301 to 720 s each on 16 vCPUs (AMD EPYC, Intel Xeon).", "melt and quench of the film with PET-MAD, 16 runs (147 atoms): 1,055 to 3,185 s each on 4 vCPUs (AMD EPYC, Intel Xeon).", "relaxation of the sheet on the film with PET-MAD and D3, 16 runs (183 atoms): 414 to 853 s each on 4 vCPUs (AMD EPYC).", "r²SCAN+rVV10 relaxation of the stack in our DFT code, 16 runs (183 atoms): 95 to 271 s each on 16 vCPUs (AMD EPYC, Intel Xeon)."]}